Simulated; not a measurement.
{"material": "CrSi on F-terminated diamond(111)", "family": "contacts to diamond", "design": {"semiconductor": "diamond", "face": "(111)", "contact": "CrSi", "termination": "F"}, "name": "CrSi on F-terminated diamond(111)", "semiconductor": "diamond", "semiconductor_face": "(111)", "contact": "CrSi", "contact_structure": "FeSi type", "contact_space_group": "P2_13", "spin": "parallel moments", "terminating_element": "F", "segregated_element": null, "method": "Periodic cells of alternating semiconductor and contact, each with two interfaces and its own orientation of the contact, which takes the strain. The learned potential PET-MAD chose each cell's endings and arrangement. Our DFT code then relaxed all but the semiconductor's middle in r²SCAN (PAW, 480 eV). A barrier joins r²SCAN's Fermi level to the bulk's HSE06 band edges through the electrostatic potential in that middle, with spin–orbit coupling in the valence edge. It and the interface energy are means of the cell's two interfaces. The interface energy is against the bulk semiconductor and the strained contact, whose strain energy is the learned potential's, at the chemical potentials given, which are in the middle of any range that is left free, and against the pure element for any added atoms. That with no reservoir has each cell at the potentials that favour it least, of those that the two crystals allow. A relaxation has settled once its forces are under 0.12 eV/Å and the next step promises under 0.03 eV, or once they are under 0.35 eV/Å and two steps have gained under 0.03 eV.", "check_against_measurements": {"summary": "This method failed its comparison with measurements on such contacts. Against published hole barriers of 38 contacts on bare or terminated diamond, it was 0.62 eV off (root mean square), and 0.31 eV too high on average. The difference between two contacts or terminations was 0.66 eV off, which ties with the 0.67 eV of predicting none. Compounds and interface energies are unchecked. That comparison came before terminated faces were made to keep their order, and a rerun of most of those cases was no better. The calculated gap is 5.30 eV, against a measured 5.47 (as quoted by Baumann and Nemanich, Journal of Applied Physics 83, 2072, 1998). So these values are this method's, and aren't known to be a real contact's.", "properties": {}}, "notes": ["the interface energy includes the added atoms' binding, against their own gas or crystal, so it can be negative", "every interface is clean and at 0 K; the search lets the outer 3 to 4 Å of each crystal mix, which for a reactive metal can take up most or all of the contact, as that may be only 11 Å thick", "the search is short and can miss the lowest arrangement, and the barriers have no image lowering or band bending", "the k-mesh is shifted to leave out the zone's centre, so states at a band's very edge aren't sampled; a negative barrier means that the Fermi level lies in the band, and its size is rough", "VASP supplied the band edges' small steps from the k-mesh to the true extrema, and the spin–orbit shift", "each face has one terminating atom for each of its outer atoms, and the search favoured arrangements that keep that layer on it under the contact", "the learned potential has no spin; in r²SCAN the moments were set parallel and no other order was tried, though the real crystal may be antiferromagnetic or nonmagnetic"], "caution": "Some of these results are doubtful; see the notes after them.", "electron_barrier_eV": 0.38, "hole_barrier_eV": 4.91, "hse06_band_gap_eV": 5.3, "interface_energy_J_per_m2": -3.34, "interface_energy_with_no_reservoir_J_per_m2": -3.22, "values_are": "means over the cells", "cells_without_a_result": 2, "barrier_standard_error_eV": 0.17, "barrier_standard_error_is": "from these cells' scatter", "chemical_potentials_against_the_elements_eV": {"C": 0.0, "Cr": -0.29, "Si": -0.29}, "cells": [{"contact_face": "(111)", "contact_strains_percent": [2.6, 2.6], "area_angstrom2": 38.4, "formula": "C126Cr18F14Si20", "electron_barrier_eV": 0.55, "hole_barrier_eV": 4.75, "interface_energy_J_per_m2": -3.34, "rough_electron_barriers_at_the_semiconductors_upper_and_lower_faces_from_the_field_in_its_middle_eV": [0.73, 0.37], "k_mesh": [6, 6, 1], "largest_force_eV_per_angstrom": 1.713, "relaxation_settled": false, "thickest_mixed_layer_angstrom": 0.0, "contact_atoms": 38, "contact_atoms_over_3.6_angstrom_from_the_semiconductors": 38, "structure_from_the_learned_potential": {"lattice_angstrom": [[-1.259, -6.541, 0.0], [5.035, -4.361, 0.0], [-0.914, -1.46, 35.769]], "species": ["Si", "Si", "Si", "Cr", "Cr", "Cr", "Si", "Cr", "Si", "Si", "Si", "Cr", "Cr", "F", "F", "F", "F", "F", "F", "F", "C", "C", "C", "C", "C", "C", "C", "C", "C", "C", "C", "C", "C", "C", "C", "C", "C", "C", "C", "C", "C", "C", "C", "C", "C", "C", "C", "C", "C", "C", "C", "C", "C", "C", "C", "C", "C", "C", "C", "C", "C", "C", "C", "C", "C", "C", "C", "C", "C", "C", "C", "C", "C", "C", "C", "C", "C", "C", "C", "C", "C", "C", "C", "C", "C", "C", "C", "C", "C", "C", "C", "C", "C", "C", "C", "C", "C", "C", "C", "C", "C", "C", "C", "C", "C", "C", "C", "C", "C", "C", "C", "C", "C", "C", "C", "C", "C", "C", "C", "C", "C", "C", "C", "C", "C", "C", "C", "C", "C", "C", "C", "C", "C", "C", "C", "C", "C", "C", "C", "C", "C", "C", "C", "C", "C", "C", "F", "F", "F", "F", "F", "F", "F", "Si", "Si", "Si", "Si", "Cr", "Cr", "Cr", "Si", "Cr", "Si", "Si", "Si", "Cr", "Cr", "Cr", "Si", "Cr", "Si", "Si", "Si", "Cr", "Cr", "Cr", "Si", "Cr"], "cartesian_positions_angstrom": [[1.371, -7.533, -15.269], [0.42, -3.035, -15.246], [4.792, -4.438, -15.206], [3.476, -6.238, -14.303], [2.568, -3.214, -14.287], [0.551, -5.529, -14.304], [3.522, -8.732, -13.497], [0.764, -1.434, -13.355], [1.73, -7.153, -12.797], [3.82, -4.39, -12.652], [1.028, -3.781, -12.607], [-0.157, -5.858, -12.226], [4.093, -6.717, -12.189], [0.008, -5.814, -9.875], [3.793, -7.972, -9.853], [3.761, -3.63, -9.834], [2.528, -5.807, -9.836], [0.003, -1.456, -9.851], [1.248, -8.008, -9.837], [1.261, -3.61, -9.828], [3.779, -7.981, -8.458], [3.776, -3.624, -8.453], [2.519, -5.808, -8.451], [0.0, -5.806, -8.46], [1.258, -7.99, -8.459], [-0.002, -1.447, -8.455], [1.265, -3.626, -8.445], [3.78, -9.437, -7.972], [2.52, -7.264, -7.967], [3.778, -5.078, -7.964], [1.261, -5.081, -7.967], [0.002, -7.258, -7.971], [0.002, -2.902, -7.968], [2.52, -2.9, -7.955], [2.518, -7.264, -6.415], [3.778, -5.083, -6.416], [3.781, -9.444, -6.413], [-0.001, -7.264, -6.417], [0.001, -2.903, -6.416], [1.259, -5.086, -6.414], [2.521, -2.901, -6.413], [1.258, -6.538, -5.899], [5.038, -4.358, -5.901], [1.26, -2.174, -5.902], [2.521, -8.717, -5.901], [0.004, -4.357, -5.903], [3.779, -6.535, -5.898], [2.52, -4.356, -5.9], [1.26, -6.537, -4.36], [-1.258, -6.539, -4.364], [0.0, -4.356, -4.364], [3.778, -6.537, -4.359], [1.262, -2.176, -4.363], [2.522, -8.718, -4.364], [2.518, -4.357, -4.362], [3.778, -3.63, -3.85], [1.262, -7.991, -3.853], [0.001, -5.81, -3.85], [3.777, -7.991, -3.852], [2.519, -5.808, -3.852], [1.26, -3.631, -3.851], [0.002, -1.452, -3.85], [3.777, -3.634, -2.313], [1.259, -7.995, -2.313], [0.0, -5.814, -2.313], [3.777, -7.995, -2.313], [2.518, -5.814, -2.313], [1.259, -3.634, -2.313], [0.0, -1.454, -2.313], [3.777, -9.448, -1.799], [2.518, -7.268, -1.799], [1.259, -5.088, -1.799], [0.0, -2.907, -1.799], [3.777, -5.088, -1.799], [2.518, -2.907, -1.799], [0.0, -7.268, -1.799], [3.777, -9.448, -0.257], [2.518, -7.268, -0.257], [1.259, -5.088, -0.257], [0.0, -2.907, -0.257], [3.777, -5.088, -0.257], [2.518, -2.907, -0.257], [0.0, -7.268, -0.257], [0.0, -4.361, 0.257], [3.777, -6.541, 0.257], [2.518, -4.361, 0.257], [1.259, -2.18, 0.257], [0.0, 0.0, 0.257], [2.518, -8.722, 0.257], [1.259, -6.541, 0.257], [0.0, -4.361, 1.799], [3.777, -6.541, 1.799], [2.518, -4.361, 1.799], [1.259, -2.18, 1.799], [0.0, 0.0, 1.799], [2.518, -8.722, 1.799], [1.259, -6.541, 1.799], [1.259, -3.634, 2.313], [0.0, -1.454, 2.313], [3.777, -3.634, 2.313], [1.259, -7.995, 2.313], [0.0, -5.814, 2.313], [3.777, -7.995, 2.313], [2.518, -5.814, 2.313], [1.258, -3.637, 3.853], [-0.003, -1.457, 3.852], [3.782, -3.633, 3.85], [1.258, -7.993, 3.849], [-0.002, -5.814, 3.846], [3.775, -7.991, 3.853], [2.516, -5.81, 3.856], [1.255, -5.086, 4.369], [2.515, -7.265, 4.364], [0.0, -2.91, 4.366], [2.517, -2.907, 4.364], [3.774, -9.446, 4.363], [3.774, -5.088, 4.365], [-0.006, -7.268, 4.36], [3.77, -9.442, 5.904], [1.249, -5.087, 5.906], [2.51, -7.267, 5.906], [-0.004, -2.909, 5.903], [2.514, -2.905, 5.904], [3.769, -5.087, 5.904], [-0.007, -7.268, 5.899], [1.254, -2.182, 6.419], [2.51, -8.718, 6.417], [-0.006, -4.36, 6.425], [3.772, -6.542, 6.416], [2.514, -4.36, 6.418], [3.767, -10.902, 6.414], [1.253, -6.543, 6.417], [-0.009, -4.359, 7.968], [1.252, -2.181, 7.962], [3.77, -6.541, 7.967], [2.515, -8.721, 7.956], [-1.262, -6.541, 7.959], [2.508, -4.357, 7.965], [1.257, -6.541, 7.961], [1.256, -7.997, 8.449], [2.512, -5.811, 8.458], [-0.006, -5.813, 8.453], [1.249, -3.634, 8.471], [-0.006, -1.453, 8.459], [3.773, -3.632, 8.46], [3.768, -7.996, 8.467], [2.521, -5.798, 9.837], [1.263, -8.019, 9.833], [-0.001, -5.8, 9.839], [-0.012, -1.462, 9.837], [3.777, -7.984, 9.844], [3.78, -3.639, 9.837], [1.255, -3.642, 9.848], [1.127, -6.588, 12.243], [1.814, -2.466, 13.111], [3.741, -5.709, 13.153], [-0.752, -4.606, 13.205], [1.574, -4.801, 13.655], [-0.482, -6.937, 13.898], [2.441, -7.63, 13.853], [3.63, -3.547, 14.332], [-0.039, -2.8, 14.71], [2.878, -6.042, 15.578], [0.664, -8.101, 15.632], [0.16, -5.114, 15.583], [4.928, -4.652, 16.119], [2.139, -3.936, 16.305], [2.922, -8.454, 16.128], [-0.058, -2.754, 17.02], [1.222, -6.452, 17.472], [-0.891, -5.349, 18.037], [3.283, -5.156, 18.08], [2.707, -2.247, 18.084], [1.23, -3.982, 18.656], [3.42, -7.591, 18.762], [0.484, -1.138, 18.76], [1.327, -6.388, 19.74], [3.815, -3.539, 19.964]]}, "structure_relaxed_in_r2scan": {"lattice_angstrom": [[-1.259, -6.541, 0.0], [5.035, -4.361, 0.0], [-0.936, -1.406, 36.315]], "species": ["Si", "Si", "Si", "Cr", "Cr", "Cr", "Si", "Cr", "Si", "Si", "Si", "Cr", "Cr", "F", "F", "F", "F", "F", "F", "F", "C", "C", "C", "C", "C", "C", "C", "C", "C", "C", "C", "C", "C", "C", "C", "C", "C", "C", "C", "C", "C", "C", "C", "C", "C", "C", "C", "C", "C", "C", "C", "C", "C", "C", "C", "C", "C", "C", "C", "C", "C", "C", "C", "C", "C", "C", "C", "C", "C", "C", "C", "C", "C", "C", "C", "C", "C", "C", "C", "C", "C", "C", "C", "C", "C", "C", "C", "C", "C", "C", "C", "C", "C", "C", "C", "C", "C", "C", "C", "C", "C", "C", "C", "C", "C", "C", "C", "C", "C", "C", "C", "C", "C", "C", "C", "C", "C", "C", "C", "C", "C", "C", "C", "C", "C", "C", "C", "C", "C", "C", "C", "C", "C", "C", "C", "C", "C", "C", "C", "C", "C", "C", "C", "C", "C", "C", "F", "F", "F", "F", "F", "F", "F", "Si", "Si", "Si", "Si", "Cr", "Cr", "Cr", "Si", "Cr", "Si", "Si", "Si", "Cr", "Cr", "Cr", "Si", "Cr", "Si", "Si", "Si", "Cr", "Cr", "Cr", "Si", "Cr"], "cartesian_positions_angstrom": [[1.381, -7.584, -15.452], [0.31, -3.109, -15.428], [4.798, -4.479, -15.441], [3.298, -6.207, -14.785], [2.579, -3.424, -14.912], [0.657, -5.465, -14.691], [3.323, -8.788, -13.849], [0.91, -1.38, -13.575], [1.789, -6.934, -12.925], [3.71, -4.503, -12.97], [1.268, -3.785, -12.898], [-0.247, -5.732, -12.503], [4.126, -6.907, -12.448], [0.007, -5.813, -9.813], [3.768, -7.999, -9.836], [3.766, -3.648, -9.821], [2.52, -5.824, -9.826], [-0.002, -1.448, -9.817], [1.245, -8.009, -9.823], [1.24, -3.637, -9.816], [3.777, -7.981, -8.458], [3.777, -3.621, -8.458], [2.526, -5.799, -8.458], [0.006, -5.806, -8.454], [1.257, -7.986, -8.462], [0.003, -1.446, -8.448], [1.263, -3.621, -8.454], [3.783, -9.441, -7.961], [2.515, -7.254, -7.959], [3.786, -5.075, -7.954], [1.263, -5.074, -7.958], [0.0, -7.258, -7.96], [0.003, -2.896, -7.953], [2.519, -2.896, -7.953], [2.519, -7.27, -6.42], [3.776, -5.084, -6.416], [3.774, -9.445, -6.41], [-0.003, -7.271, -6.413], [-0.0, -2.903, -6.412], [1.262, -5.083, -6.411], [2.519, -2.902, -6.418], [1.259, -6.541, -5.911], [5.034, -4.361, -5.911], [1.26, -2.184, -5.903], [2.516, -8.719, -5.903], [-0.003, -4.358, -5.909], [3.774, -6.539, -5.906], [2.523, -4.355, -5.901], [1.257, -6.537, -4.363], [-1.258, -6.537, -4.365], [0.004, -4.361, -4.366], [3.778, -6.537, -4.364], [1.259, -2.179, -4.362], [2.519, -8.72, -4.366], [2.524, -4.351, -4.361], [3.783, -3.626, -3.848], [1.261, -7.993, -3.852], [-0.002, -5.812, -3.85], [3.778, -7.994, -3.854], [2.518, -5.808, -3.854], [1.261, -3.634, -3.849], [0.001, -1.451, -3.852], [3.777, -3.634, -2.313], [1.259, -7.995, -2.313], [0.0, -5.814, -2.313], [3.777, -7.995, -2.313], [2.518, -5.814, -2.313], [1.259, -3.634, -2.313], [0.0, -1.454, -2.313], [3.777, -9.448, -1.799], [2.518, -7.268, -1.799], [1.259, -5.088, -1.799], [0.0, -2.907, -1.799], [3.777, -5.088, -1.799], [2.518, -2.907, -1.799], [0.0, -7.268, -1.799], [3.777, -9.448, -0.257], [2.518, -7.268, -0.257], [1.259, -5.088, -0.257], [0.0, -2.907, -0.257], [3.777, -5.088, -0.257], [2.518, -2.907, -0.257], [0.0, -7.268, -0.257], [0.0, -4.361, 0.257], [3.777, -6.541, 0.257], [2.518, -4.361, 0.257], [1.259, -2.18, 0.257], [0.0, 0.0, 0.257], [2.518, -8.722, 0.257], [1.259, -6.541, 0.257], [0.0, -4.361, 1.799], [3.777, -6.541, 1.799], [2.518, -4.361, 1.799], [1.259, -2.18, 1.799], [0.0, 0.0, 1.799], [2.518, -8.722, 1.799], [1.259, -6.541, 1.799], [1.259, -3.634, 2.313], [0.0, -1.454, 2.313], [3.777, -3.634, 2.313], [1.259, -7.995, 2.313], [0.0, -5.814, 2.313], [3.777, -7.995, 2.313], [2.518, -5.814, 2.313], [1.259, -3.638, 3.85], [0.001, -1.455, 3.852], [3.78, -3.635, 3.847], [1.26, -7.995, 3.846], [-0.002, -5.814, 3.847], [3.779, -7.996, 3.85], [2.516, -5.811, 3.851], [1.252, -5.091, 4.362], [2.518, -7.269, 4.359], [0.001, -2.909, 4.361], [2.521, -2.908, 4.359], [3.778, -9.451, 4.361], [3.777, -5.086, 4.358], [0.003, -7.266, 4.358], [3.78, -9.451, 5.899], [1.258, -5.088, 5.897], [2.518, -7.264, 5.899], [0.002, -2.908, 5.896], [2.518, -2.91, 5.9], [3.778, -5.086, 5.893], [0.001, -7.267, 5.898], [1.258, -2.181, 6.413], [2.519, -8.722, 6.413], [0.001, -4.358, 6.414], [3.78, -6.536, 6.41], [2.517, -4.365, 6.407], [3.774, -10.906, 6.411], [1.257, -6.538, 6.417], [0.0, -4.366, 7.952], [1.266, -2.178, 7.954], [3.779, -6.537, 7.954], [2.516, -8.717, 7.953], [-1.254, -6.537, 7.949], [2.516, -4.358, 7.949], [1.256, -6.545, 7.954], [1.26, -7.996, 8.444], [2.514, -5.813, 8.447], [-0.0, -5.815, 8.44], [1.255, -3.633, 8.453], [0.008, -1.449, 8.452], [3.779, -3.633, 8.45], [3.779, -7.993, 8.455], [2.529, -5.802, 9.802], [1.26, -8.008, 9.794], [-0.025, -5.809, 9.795], [-0.001, -1.446, 9.808], [3.774, -7.981, 9.81], [3.786, -3.638, 9.81], [1.264, -3.629, 9.814], [1.113, -6.462, 12.233], [1.901, -2.427, 13.227], [3.914, -5.644, 13.32], [-0.631, -4.543, 13.251], [1.7, -4.744, 13.961], [-0.357, -6.868, 13.944], [2.523, -7.516, 13.668], [3.833, -3.411, 14.419], [0.056, -2.783, 14.854], [2.99, -6.237, 15.65], [0.819, -8.084, 15.661], [0.1, -5.096, 15.714], [4.983, -4.723, 16.279], [2.239, -4.053, 16.16], [2.99, -8.473, 16.466], [0.071, -2.831, 17.201], [1.295, -6.412, 17.426], [-0.809, -5.469, 18.216], [3.201, -5.151, 18.142], [2.618, -2.27, 18.212], [1.199, -4.006, 19.147], [3.516, -7.703, 18.97], [0.296, -1.247, 19.012], [1.259, -6.506, 19.713], [3.767, -3.582, 20.095]]}}, {"contact_face": "(210)", "contact_strains_percent": [-1.9, -5.1], "area_angstrom2": 43.9, "formula": "C144Cr22F16Si24", "electron_barrier_eV": 0.22, "hole_barrier_eV": 5.08, "interface_energy_J_per_m2": -3.34, "k_mesh": [6, 4, 1], "largest_force_eV_per_angstrom": 0.714, "relaxation_settled": false, "thickest_mixed_layer_angstrom": 0.0, "contact_atoms": 46, "contact_atoms_over_3.6_angstrom_from_the_semiconductors": 46, "structure_from_the_learned_potential": {"lattice_angstrom": [[0.0, 4.361, 0.0], [-10.071, 0.0, 0.0], [2.73, -0.06, 35.358]], "species": ["Si", "Si", "Si", "Si", "Cr", "Cr", "Cr", "Cr", "Si", "Si", "Si", "Si", "Cr", "F", "F", "F", "F", "F", "F", "F", "F", "C", "C", "C", "C", "C", "C", "C", "C", "C", "C", "C", "C", "C", "C", "C", "C", "C", "C", "C", "C", "C", "C", "C", "C", "C", "C", "C", "C", "C", "C", "C", "C", "C", "C", "C", "C", "C", "C", "C", "C", "C", "C", "C", "C", "C", "C", "C", "C", "C", "C", "C", "C", "C", "C", "C", "C", "C", "C", "C", "C", "C", "C", "C", "C", "C", "C", "C", "C", "C", "C", "C", "C", "C", "C", "C", "C", "C", "C", "C", "C", "C", "C", "C", "C", "C", "C", "C", "C", "C", "C", "C", "C", "C", "C", "C", "C", "C", "C", "C", "C", "C", "C", "C", "C", "C", "C", "C", "C", "C", "C", "C", "C", "C", "C", "C", "C", "C", "C", "C", "C", "C", "C", "C", "C", "C", "C", "C", "C", "C", "C", "C", "C", "C", "C", "C", "C", "C", "C", "C", "C", "C", "C", "C", "C", "F", "F", "F", "F", "F", "F", "F", "F", "Cr", "Si", "Si", "Si", "Si", "Cr", "Cr", "Cr", "Cr", "Si", "Si", "Si", "Si", "Cr", "Cr", "Cr", "Cr", "Si", "Si", "Si", "Si", "Cr", "Cr", "Cr", "Cr", "Si", "Si", "Si", "Si", "Cr", "Cr", "Cr", "Cr"], "cartesian_positions_angstrom": [[-3.97, 3.365, -15.014], [-1.637, 2.001, -14.835], [-7.745, 4.168, -14.382], [-5.349, 1.097, -14.075], [-9.603, 1.063, -13.818], [-1.835, 4.226, -13.697], [-5.865, 3.254, -13.304], [-3.457, 2.125, -13.205], [-7.615, 1.823, -12.798], [-9.604, 3.297, -12.785], [-3.935, 4.304, -12.436], [-1.336, 1.905, -12.396], [-7.48, 4.02, -11.87], [-7.548, 2.908, -9.887], [-6.284, 0.728, -9.872], [-8.814, 0.734, -9.87], [-1.255, 0.711, -9.847], [-5.038, 2.9, -9.848], [-10.063, 2.907, -9.845], [-2.512, 2.906, -9.834], [-3.776, 0.739, -9.836], [-6.29, 0.725, -8.464], [-8.813, 0.729, -8.466], [-5.033, 2.905, -8.464], [-0.005, 2.907, -8.458], [-1.259, 0.725, -8.459], [-2.515, 2.907, -8.453], [-3.773, 0.727, -8.456], [-7.551, 2.918, -8.455], [-7.552, 1.456, -7.986], [-6.29, 3.635, -7.974], [-8.815, 3.636, -7.974], [-10.071, 1.454, -7.971], [-5.032, 1.452, -7.972], [-1.261, 3.633, -7.962], [-2.516, 1.452, -7.967], [-3.776, 3.635, -7.967], [-6.292, 3.632, -6.424], [-7.549, 1.456, -6.426], [-8.813, 3.636, -6.423], [-5.038, 1.451, -6.422], [-10.07, 1.45, -6.423], [-3.777, 3.631, -6.422], [-2.514, 1.45, -6.419], [-1.255, 3.632, -6.418], [-10.071, 4.36, -5.907], [-6.293, 2.181, -5.909], [-5.035, 4.359, -5.91], [-8.811, 2.179, -5.911], [-1.256, 2.179, -5.908], [-7.551, -0.002, -5.915], [-3.776, 2.178, -5.907], [-2.516, -0.005, -5.906], [-8.811, 2.182, -4.366], [-10.07, 4.362, -4.367], [-5.037, -0.0, -4.367], [-3.775, 2.179, -4.364], [-1.258, 2.181, -4.368], [-2.517, -0.003, -4.364], [-6.296, 2.18, -4.367], [-7.553, 0.0, -4.369], [-3.777, 0.724, -3.853], [-5.038, 2.906, -3.857], [-1.259, 0.729, -3.855], [-2.516, 2.904, -3.852], [-8.812, 0.726, -3.855], [-0.001, 2.909, -3.858], [-6.293, 0.727, -3.857], [-7.552, 2.906, -3.855], [-3.777, 0.727, -2.313], [-5.036, 2.907, -2.313], [-1.259, 0.727, -2.313], [-2.518, 2.907, -2.313], [-8.812, 0.727, -2.313], [0.0, 2.907, -2.313], [-6.294, 0.727, -2.313], [-7.553, 2.907, -2.313], [-2.518, 1.454, -1.799], [-3.777, 3.634, -1.799], [0.0, 1.454, -1.799], [-1.259, 3.634, -1.799], [-7.553, 1.454, -1.799], [-8.812, 3.634, -1.799], [-5.036, 1.454, -1.799], [-6.294, 3.634, -1.799], [-2.518, 1.454, -0.257], [-3.777, 3.634, -0.257], [0.0, 1.454, -0.257], [-1.259, 3.634, -0.257], [-7.553, 1.454, -0.257], [-8.812, 3.634, -0.257], [-5.036, 1.454, -0.257], [-6.294, 3.634, -0.257], [-1.259, 2.18, 0.257], [-2.518, 4.361, 0.257], [-8.812, 2.18, 0.257], [0.0, 4.361, 0.257], [-6.294, 2.18, 0.257], [-7.553, 4.361, 0.257], [-3.777, 2.18, 0.257], [-5.036, 4.361, 0.257], [-1.259, 2.18, 1.799], [-2.518, 4.361, 1.799], [-8.812, 2.18, 1.799], [0.0, 4.361, 1.799], [-6.294, 2.18, 1.799], [-7.553, 4.361, 1.799], [-3.777, 2.18, 1.799], [-5.036, 4.361, 1.799], [0.0, 2.907, 2.313], [-1.259, 0.727, 2.313], [-7.553, 2.907, 2.313], [-8.812, 0.727, 2.313], [-5.036, 2.907, 2.313], [-6.294, 0.727, 2.313], [-2.518, 2.907, 2.313], [-3.777, 0.727, 2.313], [0.002, 2.907, 3.857], [-1.26, 0.727, 3.854], [-7.555, 2.91, 3.854], [-8.813, 0.727, 3.854], [-5.033, 2.909, 3.856], [-6.295, 0.731, 3.854], [-2.517, 2.908, 3.856], [-3.776, 0.728, 3.855], [-6.294, 3.635, 4.366], [-5.034, 1.452, 4.364], [-7.555, 1.457, 4.361], [-2.517, 1.456, 4.364], [-3.772, 3.636, 4.366], [-8.812, 3.638, 4.365], [-10.071, 1.453, 4.362], [-1.258, 3.636, 4.361], [-6.292, 3.642, 5.909], [-7.554, 1.46, 5.902], [-5.037, 1.459, 5.903], [-8.813, 3.642, 5.908], [-3.777, 3.64, 5.907], [-2.519, 1.458, 5.908], [-10.073, 1.456, 5.906], [-1.26, 3.638, 5.908], [-5.033, 4.368, 6.417], [-7.555, 4.371, 6.415], [-6.295, 2.187, 6.417], [-1.26, 2.185, 6.419], [-10.072, 4.363, 6.417], [-3.779, 2.186, 6.419], [-8.814, 2.185, 6.414], [-2.517, 4.365, 6.416], [-5.035, 4.363, 7.963], [-6.297, 2.18, 7.965], [-7.552, 4.364, 7.964], [-3.781, 2.185, 7.971], [-10.071, 4.367, 7.969], [-8.814, 2.185, 7.966], [-1.261, 2.188, 7.973], [-2.52, 4.368, 7.971], [-6.292, 0.727, 8.454], [-5.042, 2.908, 8.455], [-1.258, 0.738, 8.449], [-3.78, 0.73, 8.464], [-0.002, 2.914, 8.456], [-8.808, 0.731, 8.45], [-7.552, 2.909, 8.454], [-2.52, 2.914, 8.462], [-6.292, 0.738, 9.832], [-5.042, 2.918, 9.836], [-3.774, 0.719, 9.844], [-8.816, 0.728, 9.834], [-7.55, 2.899, 9.836], [-2.507, 2.898, 9.856], [-10.061, 2.902, 9.862], [-1.254, 0.713, 9.876], [-1.062, 1.776, 11.873], [-7.19, 4.031, 12.37], [-4.588, 2.07, 12.433], [-8.998, 1.049, 12.761], [-0.914, 3.936, 12.795], [-5.076, 4.256, 13.185], [-2.655, 1.02, 13.301], [-6.701, 1.996, 13.686], [-8.988, 3.176, 13.8], [-3.183, 3.226, 14.06], [-0.775, 1.921, 14.38], [-6.886, 4.127, 14.823], [-4.556, 1.127, 15.004], [-1.225, 4.141, 15.27], [-8.777, 0.972, 15.255], [-5.015, 3.24, 15.898], [-2.554, 2.042, 15.933], [-9.278, 3.228, 16.193], [-6.862, 1.953, 16.319], [-2.931, 4.156, 16.925], [-0.501, 1.05, 17.041], [-7.281, 4.198, 17.338], [-4.804, 0.989, 17.374], [-0.993, 3.171, 17.977], [-8.587, 2.023, 18.012], [-5.297, 3.228, 18.306], [-2.864, 1.969, 18.428], [-9.005, 4.135, 19.031], [-6.589, 1.05, 19.153], [-3.243, 4.212, 19.414], [-0.78, 1.057, 19.45], [-7.088, 3.156, 20.094], [-4.573, 1.97, 20.083]]}, "structure_relaxed_in_r2scan": {"lattice_angstrom": [[0.0, 4.361, 0.0], [-10.071, 0.0, 0.0], [2.775, -0.07, 36.533]], "species": ["Si", "Si", "Si", "Si", "Cr", "Cr", "Cr", "Cr", "Si", "Si", "Si", "Si", "Cr", "F", "F", "F", "F", "F", "F", "F", "F", "C", "C", "C", "C", "C", "C", "C", "C", "C", "C", "C", "C", "C", "C", "C", "C", "C", "C", "C", "C", "C", "C", "C", "C", "C", "C", "C", "C", "C", "C", "C", "C", "C", "C", "C", "C", "C", "C", "C", "C", "C", "C", "C", "C", "C", "C", "C", "C", "C", "C", "C", "C", "C", "C", "C", "C", "C", "C", "C", "C", "C", "C", "C", "C", "C", "C", "C", "C", "C", "C", "C", "C", "C", "C", "C", "C", "C", "C", "C", "C", "C", "C", "C", "C", "C", "C", "C", "C", "C", "C", "C", "C", "C", "C", "C", "C", "C", "C", "C", "C", "C", "C", "C", "C", "C", "C", "C", "C", "C", "C", "C", "C", "C", "C", "C", "C", "C", "C", "C", "C", "C", "C", "C", "C", "C", "C", "C", "C", "C", "C", "C", "C", "C", "C", "C", "C", "C", "C", "C", "C", "C", "C", "C", "C", "F", "F", "F", "F", "F", "F", "F", "F", "Cr", "Si", "Si", "Si", "Si", "Cr", "Cr", "Cr", "Cr", "Si", "Si", "Si", "Si", "Cr", "Cr", "Cr", "Cr", "Si", "Si", "Si", "Si", "Cr", "Cr", "Cr", "Cr", "Si", "Si", "Si", "Si", "Cr", "Cr", "Cr", "Cr"], "cartesian_positions_angstrom": [[-3.91, 3.365, -15.67], [-1.627, 2.038, -15.469], [-7.708, 4.232, -15.041], [-5.319, 1.025, -14.774], [-9.618, 1.091, -14.466], [-1.8, 4.272, -14.317], [-5.794, 3.181, -14.016], [-3.48, 2.101, -13.794], [-7.657, 1.927, -13.361], [-9.633, 3.326, -13.381], [-3.961, 4.296, -13.05], [-1.378, 1.977, -12.965], [-7.425, 4.154, -12.359], [-7.537, 2.898, -9.852], [-6.307, 0.749, -9.856], [-8.8, 0.729, -9.844], [-1.258, 0.719, -9.848], [-5.037, 2.886, -9.837], [-10.091, 2.924, -9.838], [-2.514, 2.902, -9.839], [-3.772, 0.725, -9.837], [-6.3, 0.726, -8.482], [-8.814, 0.726, -8.473], [-5.035, 2.899, -8.476], [-0.006, 2.912, -8.475], [-1.258, 0.731, -8.486], [-2.518, 2.901, -8.482], [-3.773, 0.721, -8.478], [-7.55, 2.914, -8.477], [-7.554, 1.459, -7.978], [-6.29, 3.637, -7.971], [-8.813, 3.633, -7.97], [-10.072, 1.457, -7.971], [-5.037, 1.444, -7.976], [-1.266, 3.64, -7.979], [-2.517, 1.45, -7.972], [-3.776, 3.629, -7.974], [-6.3, 3.638, -6.423], [-7.552, 1.461, -6.427], [-8.808, 3.635, -6.421], [-5.039, 1.453, -6.427], [-10.071, 1.45, -6.422], [-3.78, 3.627, -6.427], [-2.516, 1.447, -6.424], [-1.256, 3.63, -6.432], [-10.072, 4.357, -5.91], [-6.293, 2.185, -5.908], [-5.036, 4.36, -5.914], [-8.814, 2.181, -5.908], [-1.26, 2.179, -5.911], [-7.554, 0.009, -5.904], [-3.776, 2.174, -5.913], [-2.518, -0.009, -5.918], [-8.812, 2.183, -4.367], [-10.072, 4.356, -4.37], [-5.033, -0.001, -4.374], [-3.774, 2.178, -4.373], [-1.262, 2.173, -4.371], [-2.52, -0.003, -4.378], [-6.294, 2.186, -4.367], [-7.552, 0.009, -4.363], [-3.775, 0.726, -3.855], [-5.031, 2.908, -3.856], [-1.261, 0.72, -3.855], [-2.516, 2.906, -3.855], [-8.818, 0.728, -3.855], [-0.005, 2.903, -3.855], [-6.288, 0.732, -3.855], [-7.554, 2.914, -3.855], [-3.777, 0.727, -2.313], [-5.036, 2.907, -2.313], [-1.259, 0.727, -2.313], [-2.518, 2.907, -2.313], [-8.812, 0.727, -2.313], [0.0, 2.907, -2.313], [-6.294, 0.727, -2.313], [-7.553, 2.907, -2.313], [-2.518, 1.454, -1.799], [-3.777, 3.634, -1.799], [0.0, 1.454, -1.799], [-1.259, 3.634, -1.799], [-7.553, 1.454, -1.799], [-8.812, 3.634, -1.799], [-5.036, 1.454, -1.799], [-6.294, 3.634, -1.799], [-2.518, 1.454, -0.257], [-3.777, 3.634, -0.257], [0.0, 1.454, -0.257], [-1.259, 3.634, -0.257], [-7.553, 1.454, -0.257], [-8.812, 3.634, -0.257], [-5.036, 1.454, -0.257], [-6.294, 3.634, -0.257], [-1.259, 2.18, 0.257], [-2.518, 4.361, 0.257], [-8.812, 2.18, 0.257], [0.0, 4.361, 0.257], [-6.294, 2.18, 0.257], [-7.553, 4.361, 0.257], [-3.777, 2.18, 0.257], [-5.036, 4.361, 0.257], [-1.259, 2.18, 1.799], [-2.518, 4.361, 1.799], [-8.812, 2.18, 1.799], [0.0, 4.361, 1.799], [-6.294, 2.18, 1.799], [-7.553, 4.361, 1.799], [-3.777, 2.18, 1.799], [-5.036, 4.361, 1.799], [0.0, 2.907, 2.313], [-1.259, 0.727, 2.313], [-7.553, 2.907, 2.313], [-8.812, 0.727, 2.313], [-5.036, 2.907, 2.313], [-6.294, 0.727, 2.313], [-2.518, 2.907, 2.313], [-3.777, 0.727, 2.313], [0.001, 2.91, 3.854], [-1.258, 0.724, 3.852], [-7.55, 2.909, 3.853], [-8.811, 0.728, 3.853], [-5.037, 2.908, 3.852], [-6.295, 0.726, 3.852], [-2.519, 2.905, 3.854], [-3.779, 0.728, 3.852], [-6.293, 3.636, 4.376], [-5.037, 1.454, 4.368], [-7.552, 1.455, 4.369], [-2.518, 1.45, 4.367], [-3.778, 3.635, 4.366], [-8.809, 3.635, 4.37], [-10.071, 1.454, 4.367], [-1.261, 3.632, 4.371], [-6.294, 3.63, 5.914], [-7.555, 1.458, 5.907], [-5.037, 1.452, 5.906], [-8.812, 3.638, 5.91], [-3.776, 3.629, 5.905], [-2.521, 1.45, 5.907], [-10.069, 1.453, 5.907], [-1.257, 3.634, 5.91], [-5.033, 4.359, 6.418], [-7.552, 4.365, 6.42], [-6.294, 2.176, 6.426], [-1.26, 2.177, 6.419], [-10.071, 4.361, 6.431], [-3.779, 2.176, 6.423], [-8.814, 2.183, 6.423], [-2.519, 4.357, 6.423], [-5.034, 4.348, 7.964], [-6.287, 2.179, 7.969], [-7.54, 4.365, 7.967], [-3.779, 2.176, 7.971], [-10.077, 4.367, 7.981], [-8.806, 2.189, 7.97], [-1.269, 2.184, 7.969], [-2.534, 4.363, 7.971], [-6.281, 0.729, 8.475], [-5.033, 2.901, 8.488], [-1.273, 0.73, 8.467], [-3.792, 0.726, 8.491], [-0.005, 2.906, 8.464], [-8.805, 0.73, 8.46], [-7.541, 2.911, 8.472], [-2.528, 2.909, 8.481], [-6.265, 0.738, 9.831], [-5.031, 2.876, 9.846], [-3.794, 0.751, 9.852], [-8.829, 0.721, 9.823], [-7.545, 2.907, 9.831], [-2.538, 2.902, 9.853], [-10.078, 2.912, 9.84], [-1.24, 0.74, 9.848], [-1.073, 1.916, 12.157], [-7.157, 4.077, 12.782], [-4.575, 2.038, 12.858], [-8.964, 1.083, 13.185], [-0.87, 4.045, 13.15], [-5.048, 4.208, 13.584], [-2.726, 0.933, 13.799], [-6.722, 2.008, 14.1], [-8.99, 3.21, 14.245], [-3.198, 3.139, 14.55], [-0.813, 1.985, 14.82], [-6.904, 4.141, 15.255], [-4.614, 1.109, 15.447], [-1.182, 4.197, 15.683], [-8.804, 1.01, 15.71], [-5.065, 3.212, 16.329], [-2.572, 1.927, 16.418], [-9.266, 3.27, 16.705], [-6.882, 1.92, 16.806], [-2.957, 4.044, 17.334], [-0.514, 1.086, 17.532], [-7.224, 4.167, 17.794], [-4.726, 1.029, 17.856], [-1.028, 3.217, 18.441], [-8.597, 1.993, 18.51], [-5.237, 3.257, 18.765], [-2.8, 1.866, 18.955], [-8.944, 4.104, 19.493], [-6.559, 1.092, 19.593], [-3.182, 4.111, 19.878], [-0.691, 1.036, 19.968], [-7.015, 3.194, 20.599], [-4.575, 2.011, 20.626]]}}], "notes_on_the_results": {"notes": ["the relaxation of cells 1 and 2 stopped before it had settled, so those values aren't a fully relaxed interface's", "at electron barriers under 0.36 eV the Fermi level is inside r²SCAN's own conduction band, whose electrons may hold the barrier up", "the search could add or remove atoms at the chemical potentials given, as if from a reservoir, and the interface energy includes what that gained; had the two crystals been their only source, with pure elements left over, the same cells would give −3.22 J/m², or less if those elements reacted in turn"]}, "run_times": ["structure search with the learned potential PET-MAD, 5 runs (178 to 224 atoms): 1,813 to 2,184 s each on 16 vCPUs (AMD EPYC).", "r²SCAN relaxation in our DFT code, 4 runs (178 to 206 atoms): 4,521 to 4,937 s each on 16 vCPUs (AMD EPYC, Intel Xeon).", "r²SCAN single point in our DFT code, 2 runs (178 to 206 atoms): 5,717 to 34,359 s each on 16 vCPUs (Intel Xeon).", "r²SCAN single point in our DFT code, with no result, 2 runs: 27,763 to 28,096 s each on 16 vCPUs (AMD EPYC)."]}